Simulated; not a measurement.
{"material": "ZnO with Hf on 2.08% of the cation sites and compensating vacancies on 2.08% of the cation sites, stress-free", "series": ["ZnO with 1 X on cation sites and 1 cation vacancy, in a cell of 48 formula units, stress-free: the element X changes", "ZnO with n Hf on cation sites and n cation vacancies, in a cell of 48 formula units, stress-free: the number n changes"], "method": "Plane-wave PAW DFT in our DFT code, with static nuclei, in a neutral periodic cell of 48 formula units, Zn46HfO48. Structures were searched with the learned potential PET-MAD, which also proposed the steps, and relaxed on r²SCAN+rVV10's forces at the k-point (¼, ¼, ¼). Values in r²SCAN, PBEsol and LDA are each relaxed again in that functional, on its own lattice, and HSE06's are single points on the r²SCAN+rVV10 structures. Energies, gaps and charges are taken on four k-points that include Γ, after a search for lower electronic states, which also tries spin in the main method, and in the others if the gap is narrow. A gap is between the last filled and the first empty level there, a defect's included. The smooth cutoff is centred at 570 eV, or 510 eV in HSE06. The cell's size and c/a are free, and it keeps its hexagonal shape. The cations are in one fixed quasi-random arrangement. Coordinations are Hoppe's effective ones, with their weighted bond lengths. The dopants' and vacancies' sites aren't searched again in the reversed state, so it can differ in energy. Uniform reversal is a climbing elastic band on which the columns of atoms along c are held in step. The atoms are otherwise free. A barrier is its top over the starting state. That top wasn't tested for a second unstable direction, so a lower way may lie beside it. The polarisation is half the charge that a reversal moves along c, by Berry phases. Those phases, and the images' and the reversed state's energies, are at (¼, ¼, ¼). The steepest slope is the field along c at which the band's own path would run downhill throughout. Nothing is relaxed in a field, so it only estimates the intrinsic coercive field. Real films switch by nuclei and moving walls, at lower fields. The free path holds no atoms, and its barrier depends on the cell's size. It was searched with PET-MAD, on which its way between the saddles rests. The other methods have only the saddle that is highest in the main one.", "known_errors": ["The checks against measurements give mean differences, for r²SCAN+rVV10 unless another method is named. Our marks were set beforehand. A value's is in brackets, and changes between compositions or stresses have to be within 50% of their size, with 80% going the right way.", "The polarisation, against the remanent one of AlScN, AlBN, AlYN, AlGdN, GaScN and ZnMgO films: 7% off on 15 values (mark 10%); the changes are 37% off; 6 of 6 go the right way. This met our marks.", "The steepest slope of a uniform reversal's energy against its polarisation, in stress-free cells, against alloy films' coercive fields: 4.0 times as large on 9 values (mark 50%). This missed our marks. In clamped AlScN it's 6 times. Films switch by nuclei and moving walls.", "That slope's relative changes, against those of coercive fields: the changes are 39% off; 12 of 14 go the right way. This met our marks.", "Barriers have no measured values. Other dopants weren't checked, nor the effects of vacancies.", "VASP's r²SCAN+rVV10 differs by 1% on 6 barriers (of 228 meV per formula unit on average).", "In undoped crystals, on 24 barriers (of 409 meV per formula unit on average), the differences from the RPA are 3% for r²SCAN+rVV10, 4% for r²SCAN, 8% for PBEsol, 4% for LDA and 2% for HSE06.", "The free path is searched twice, the second time harder, and the lower sound one is kept. ", "Our DFT code warns that the Berry phases' mesh is coarse, but 2×2×4 k-points changed 7 polarisations by 0.2% at most.", "Another quasi-random arrangement of the dopants changed 12 uniform barriers by 4% on average, and 19 meV per formula unit at most."], "starting_state": {"r²SCAN+rVV10": {"a_A": 3.239, "c_A": 5.178, "c_over_a": 1.599, "mean_u": 0.3872, "least_and_most_buckling_of_a_column_A": [0.08, 0.62], "volume_per_cation_site_A3": 23.53, "by_element": {"Zn": {"coordination": 4.0, "bond_A": 1.965, "bader_charge_e": 1.29}, "Hf": {"coordination": 4.7, "bond_A": 2.022, "bader_charge_e": 2.61}, "O": {"coordination": 3.9, "bond_A": 1.967, "bader_charge_e": -1.29}}}, "gap_eV": {"r²SCAN+rVV10": 1.04, "HSE06": 2.33}}, "uniform_reversal": {"by the layered hexagonal structure": {"motion": "Each buckled layer flattens, and buckles the other way.", "barrier_meV_per_formula_unit": {"r²SCAN+rVV10": 76.2, "r²SCAN": 86.6, "PBEsol": 90.0, "LDA": 91.0, "HSE06": 97.3}, "polarisation_uC_per_cm2": {"r²SCAN+rVV10": 80.1, "r²SCAN": 79.8, "PBEsol": 80.8, "LDA": 83.3}, "steepest_slope_as_a_field_there_and_back_MV_per_cm": {"r²SCAN+rVV10": [12.3, 12.4], "r²SCAN": [13.7, 13.8], "PBEsol": [13.9, 14.3], "LDA": [14.2, 14.3]}, "reversed_state's_energy_meV_per_formula_unit": {"r²SCAN+rVV10": 0.0, "r²SCAN": 0.0, "PBEsol": 0.0, "LDA": 0.1}, "r²SCAN+rVV10": {"anions'_mean_travel_against_the_cations_A": 1.18, "effective_charge_of_an_anion_over_that_travel_e": -1.99, "images": {"charge_switched_uC_per_cm2": [0.0, 5.7, 12.6, 22.0, 34.6, 52.6, 79.4, 105.9, 124.5, 138.3, 147.5, 154.5, 160.2], "energy_meV_per_formula_unit": [0.0, 4.4, 15.8, 32.6, 51.9, 69.4, 76.6, 70.3, 53.3, 32.7, 16.0, 4.4, 0.0], "largest_force_left_eV_per_A": 0.03}}, "top": {"r²SCAN+rVV10": {"a_A": 3.407, "c_A": 4.49, "c_over_a": 1.318, "mean_u": 0.4991, "least_and_most_buckling_of_a_column_A": [0.0, 0.0], "volume_per_cation_site_A3": 22.56, "by_element": {"Zn": {"coordination": 4.3, "bond_A": 2.014, "bader_charge_e": 1.31}, "Hf": {"coordination": 4.9, "bond_A": 2.009, "bader_charge_e": 2.61}, "O": {"coordination": 4.2, "bond_A": 2.014, "bader_charge_e": -1.31}}}, "gap_eV": {"r²SCAN+rVV10": 1.54, "HSE06": 2.84}}}}, "lowest_free_path_found": {"search": "PET-MAD relaxed 10 paths, towards 1 reversed state. The one that was kept, by its r²SCAN+rVV10 top, began as the route by the layered hexagonal structure, taken by single columns. It has 16 high summits in PET-MAD, of which r²SCAN+rVV10 refined 2.", "barrier_meV_per_formula_unit": {"r²SCAN+rVV10": 56.3, "r²SCAN": 52.0, "PBEsol": 50.2, "LDA": 56.7, "HSE06": 46.6}, "r²SCAN+rVV10": {"barrier_eV_per_cell": 2.7, "barrier_over_the_lowest_uniform_one": 0.74, "columns_at_the_top": {"under a fifth of the way": 7, "on their way": 2, "over four fifths of the way": 15}}, "top": {"r²SCAN+rVV10": {"a_A": 3.264, "c_A": 5.188, "c_over_a": 1.59, "mean_u": 0.5372, "least_and_most_buckling_of_a_column_A": [-0.62, 0.62], "volume_per_cation_site_A3": 23.93, "by_element": {"Zn": {"coordination": 3.9, "bond_A": 1.963, "bader_charge_e": 1.29}, "Hf": {"coordination": 4.8, "bond_A": 2.027, "bader_charge_e": 2.62}, "O": {"coordination": 3.9, "bond_A": 1.965, "bader_charge_e": -1.29}}}, "gap_eV": {"r²SCAN+rVV10": 1.09, "HSE06": 2.39}}}, "changes": {"from": "ZnO, stress-free", "the barrier to uniform reversal by the layered hexagonal structure, in meV per formula unit": {"r²SCAN+rVV10": -31.4, "r²SCAN": -32.2, "PBEsol": -31.7, "LDA": -33.4, "HSE06": -33.9, "methods_agree_on_the_sign": "yes"}, "the barrier on the lowest free path found, in meV per formula unit": {"r²SCAN+rVV10": -10.6, "r²SCAN": -9.9, "PBEsol": -9.6, "LDA": -10.5, "HSE06": -9.1, "methods_agree_on_the_sign": "yes"}, "the polarisation that reverses by the layered hexagonal structure, in μC/cm²": {"r²SCAN+rVV10": -5.3, "r²SCAN": -5.1, "PBEsol": -4.8, "LDA": -5.0, "methods_agree_on_the_sign": "yes"}}, "r²SCAN+rVV10_structure_at_the_top_by_the_layered_hexagonal_structure": {"cell_A": [[10.22, 0.0, 0.0], [0.0, 11.801, 0.0], [0.0, 0.0, 8.979]], "fractional_positions": {"Zn": "0.9970 0.0022 0.9715; 0.1622 0.2535 0.9716; 0.0004 0.1665 0.2235; 0.1667 0.4164 0.2218; 0.9984 0.9990 0.4714; 0.1665 0.2523 0.4714; 0.0005 0.1664 0.7194; 0.1667 0.4163 0.7211; 0.9982 0.4999 0.9715; 0.1659 0.7447 0.9715; 0.0002 0.6672 0.2213; 0.1695 0.9177 0.1911; 0.9995 0.4999 0.4715; 0.1647 0.7486 0.4714; 0.0002 0.6672 0.7216; 0.1696 0.9178 0.7517; 0.5044 0.2535 0.9715; 0.3333 0.1641 0.1909; 0.5000 0.4164 0.2218; 0.5001 0.2523 0.4714; 0.3333 0.1640 0.7520; 0.5000 0.4163 0.7211; 0.3334 0.4986 0.9714; 0.5008 0.7447 0.9715; 0.3334 0.6667 0.2226; 0.4971 0.9177 0.1912; 0.3333 0.5010 0.4715; 0.5020 0.7486 0.4714; 0.3334 0.6668 0.7203; 0.4971 0.9178 0.7517; 0.6696 0.0022 0.9715; 0.8333 0.2501 0.9714; 0.6662 0.1664 0.2235; 0.8333 0.4164 0.2224; 0.6683 0.9990 0.4714; 0.8333 0.2492 0.4715; 0.6661 0.1664 0.7194; 0.8333 0.4164 0.7205; 0.6685 0.4999 0.9714; 0.8334 0.7513 0.9714; 0.6666 0.6672 0.2213; 0.8333 0.9173 0.2213; 0.6672 0.4999 0.4714; 0.8334 0.7496 0.4715; 0.6665 0.6672 0.7216; 0.8333 0.9173 0.7216", "Hf": "0.3334 0.0001 0.4712", "O": "0.0017 0.9998 0.2254; 0.1675 0.2492 0.2252; 0.0006 0.1664 0.4711; 0.1671 0.4181 0.4710; 0.0018 0.9998 0.7166; 0.1677 0.2491 0.7169; 0.9994 0.1674 0.9709; 0.1647 0.4190 0.9710; 0.9999 0.5000 0.2223; 0.1673 0.7510 0.2251; 0.9988 0.6663 0.4710; 0.1663 0.9161 0.4708; 0.9999 0.5000 0.7198; 0.1673 0.7511 0.7170; 0.9982 0.6650 0.9710; 0.1528 0.9088 0.9712; 0.3333 0.0002 0.2393; 0.4991 0.2491 0.2252; 0.3333 0.1675 0.4707; 0.4996 0.4181 0.4710; 0.3334 0.0002 0.7029; 0.4990 0.2491 0.7169; 0.3332 0.1825 0.9713; 0.5019 0.4189 0.9710; 0.3334 0.4999 0.2205; 0.4995 0.7509 0.2250; 0.3333 0.6675 0.4710; 0.5004 0.9161 0.4707; 0.3334 0.4999 0.7215; 0.4995 0.7511 0.7170; 0.3334 0.6652 0.9709; 0.5137 0.9088 0.9713; 0.6651 0.9998 0.2254; 0.8333 0.2495 0.2214; 0.6659 0.1663 0.4711; 0.8333 0.4157 0.4710; 0.6649 0.9997 0.7166; 0.8333 0.2495 0.7206; 0.6672 0.1674 0.9709; 0.8333 0.4158 0.9710; 0.6668 0.5000 0.2222; 0.8334 0.7505 0.2198; 0.6679 0.6663 0.4710; 0.8333 0.9153 0.4710; 0.6668 0.5000 0.7198; 0.8334 0.7505 0.7223; 0.6685 0.6650 0.9710; 0.8333 0.9178 0.9709"}}, "run_times": ["one route's r²SCAN+rVV10 relaxations and elastic bands in our DFT code, with starts and steps from PET-MAD (95 atoms): 731 s on 8 vCPUs (AMD EPYC 9755).", "a search for paths with PET-MAD, and its r²SCAN+rVV10 saddles in our DFT code, 2 runs (95 atoms): 2,732 to 4,260 s each on 16 vCPUs (AMD EPYC 9755, Intel Xeon 6975P-C).", "r²SCAN+rVV10 single points in our DFT code, with a search for lower electronic states and Bader charges (95 atoms): 875 s on 8 vCPUs (AMD EPYC 9755).", "the phases, bands and saddle relaxed again in r²SCAN, in our DFT code, with steps from PET-MAD (95 atoms): 631 s on 8 vCPUs (AMD EPYC 9755).", "r²SCAN single points in our DFT code, with a search for lower electronic states (95 atoms): 415 s on 8 vCPUs (AMD EPYC 9755).", "the phases, bands and saddle relaxed again in PBEsol, in our DFT code, with steps from PET-MAD (95 atoms): 401 s on 8 vCPUs (AMD EPYC 9755).", "PBEsol single points in our DFT code, with a search for lower electronic states (95 atoms): 409 s on 8 vCPUs (AMD EPYC 9755).", "the phases, bands and saddle relaxed again in LDA, in our DFT code, with steps from PET-MAD (95 atoms): 371 s on 8 vCPUs (AMD EPYC 9755).", "LDA single points in our DFT code, with a search for lower electronic states (95 atoms): 334 s on 8 vCPUs (AMD EPYC 9755).", "HSE06 single points in our DFT code, with a search for lower electronic states (95 atoms): 44 s on one H100.", "r²SCAN+rVV10 single points in our DFT code, with a search for lower electronic states and Berry phases (95 atoms): 507 s on 8 vCPUs (AMD EPYC 9755).", "r²SCAN single points in our DFT code, with a search for lower electronic states and Berry phases (95 atoms): 425 s on 8 vCPUs (AMD EPYC 9755).", "PBEsol single points in our DFT code, with a search for lower electronic states and Berry phases (95 atoms): 195 s on 8 vCPUs (AMD EPYC 9755).", "LDA single points in our DFT code, with a search for lower electronic states and Berry phases (95 atoms): 148 s on 8 vCPUs (AMD EPYC 9755)."]}